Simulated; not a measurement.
{"formula": "LiVCl4", "space_group": "P-1", "property": "one free layer's structure and bands, and the energy to peel it off the crystal", "method": {"name": "r²SCAN+U+rVV10 (U = 1 eV on V), with HSE06 for the gap that is marked so", "program": "dft", "known_error": "Layers with moments or a Hubbard U are all but untested against measurement, and in our tests of r²SCAN+rVV10 on others its exfoliation energies lay within the wide scatter of measurements for three crystals and 35% under the one measurement for a fourth, the gaps of 11 monolayers were on average a fifth narrower than tunnelling spectra give on a substrate (which itself narrows them), and the ionisation energies of three dichalcogenides were within 0.15 eV of the usual values on a substrate, so that with the narrow gaps their affinities came out 0.4 to 0.6 eV too large, while wide-gap BN's ionisation energy was 1.5 eV too small. Those tests were all without HSE06."}, "notes": ["The gap is called direct or indirect in the zone of the layer's magnetic cell.", "Here k is in the reciprocal vectors of the layer's cell.", "The layer's gap and levels depend on the Hubbard U, and on the program: in our tests on three such layers, two programs' gaps differed by 0.03 to 0.5 eV.", "The layer's values leave out spin–orbit coupling.", "The free layer keeps the order of spins that it has within the crystal, and no other was tried.", "The shortest contact between the crystal's layers is Cl–Cl.", "The layer was relaxed with about 14 Å of vacuum between its images, keeping its symmetry, and wasn't tested for distortions or unstable vibrations. Its cell is converged to about 0.3% by its stress, with any steps made between relaxations in fixed cells.", "The space group and the ground state are the bulk crystal's, as are the sizes of the errors in the later notes, though their warnings about the method hold for the layer too.", "The remaining notes are on the crystal's structure and ground state.", "The crystal's structure is within 0.1 Å of space group C2/m.", "In our tests on five chlorides and bromides, the gap in r²SCAN with a U was up to 1.5 eV too narrow.", "r²SCAN+U+rVV10 can choose the wrong magnetic order, or give one to a crystal that really has none.", "With a U, an order of the d orbitals can distort a crystal far more than it really does."], "caution": "Some of these results are doubtful; see the notes after them.", "values": {"exfoliation_energy_meV_per_Å2": 12.2, "exfoliation_energy_meV_per_atom": 45, "layer_band_gap_eV": 1.47, "layer_gap_is_direct": null, "layer_least_direct_gap_eV": 1.48, "layer_least_direct_gap_at": "Γ", "layer_band_gap_hse06_eV": 2.78, "layer_ionisation_energy_eV": 7.3, "layer_electron_affinity_eV": 5.83, "layer_magnetic_order": "antiferromagnetic", "layer_thickness_between_outermost_nuclei_Å": 2.76, "layer_strain_when_freed_percent": 0.0, "layer_spacing_in_the_crystal_Å": 5.71, "shortest_contact_between_layers_Å": 3.65}, "structure": {"free_layer": {"layer_group_in_its_standard_setting": "p-1", "cell": {"a": 6.184, "b": 7.086, "gamma": 90.19}, "columns": ["element", "x", "y", "height_Å", "moment_within_its_sphere_μB"], "atoms": [["Li", 0.0, 0.0, 0.0, 0.0], ["Li", 0.0, 0.5, 0.0, 0.0], ["V", 0.5, 0.25, 0.0, 1.73], ["V", 0.5, 0.75, 0.0, -1.73], ["Cl", 0.6516, 0.4956, -1.379, -0.01], ["Cl", 0.6516, 0.9956, -1.379, 0.01], ["Cl", 0.1867, 0.2512, -1.302, -0.01], ["Cl", 0.1867, 0.7512, -1.302, 0.01], ["Cl", 0.8133, 0.2488, 1.302, -0.01], ["Cl", 0.8133, 0.7488, 1.302, 0.01], ["Cl", 0.3484, 0.0044, 1.379, -0.01], ["Cl", 0.3484, 0.5044, 1.379, 0.01]], "relaxed_in": "r²SCAN+U+rVV10 (U = 1 eV on V)"}, "bulk_crystal": {"cell": {"a": 3.543, "b": 6.184, "c": 6.704, "alpha": 62.83, "beta": 75.11, "gamma": 89.81}, "sites": [["Li", "1a", 0, 0, 0], ["V", "1e", 0.5, 0.5, 0], ["Cl", "2i", 0.1246, 0.7707, 0.7583], ["Cl", "2i", 0.3928, 0.7019, 0.2263]], "relaxed_in": "r²SCAN+U+rVV10 (U = 1 eV on V)", "starting_structure": "a calculated one from the Alexandria database"}}, "ground_state": {"method": "r²SCAN+U+rVV10", "program": "dft", "energy_above_hull_meV_per_atom": 10, "magnetic_order": "antiferromagnetic"}, "notes_on_the_results": {"notes": ["The layer's gap comes out indirect, with its valence top at Γ and its conduction bottom at k = (0, 0.5), but by under 0.1 eV, too little for the method to settle.", "In HSE06, by the DFT code, at the same positions and without spin–orbit coupling, the layer's gap is 2.78 eV. The crystal's gap in HSE06 is 2.72 eV.", "The cell given is the layer's magnetic one, with 2 times the area of its chemical cell.", "Its electrons with a Hubbard U keep the orbitals that they fill in the crystal.", "The remaining notes are on the crystal's structure and ground state.", "The crystal's relaxation began in space group C2/m with 6 atoms in the primitive cell, and didn't keep that symmetry."]}, "run_times": {"this_property": ["r²SCAN+U+rVV10 single point, 9 runs (12 atoms, spin-polarised): from 9 s (80 k-points) to 21 s (16 k-points, cell with vacuum) on 16 vCPUs, summing to 1.9 min.", "r²SCAN+U+rVV10 relaxation in a fixed cell, 4 runs (12 atoms, 16 k-points, spin-polarised, cell with vacuum): from 24 s (3 steps) to 30 s (4 steps) on 16 vCPUs, summing to 1.8 min.", "r²SCAN+U+rVV10 single point with band energies, 2 runs (12 atoms, 16 k-points, spin-polarised, cell with vacuum): 24 s (bands at 37 k-points) and 33 s (bands at 54 k-points) on 16 vCPUs (AMD EPYC).", "HSE06 single point with band energies (12 atoms, 12 k-points, bands at 2 k-points, spin-polarised, cell with vacuum): 17 s on 32 vCPUs (AMD EPYC).", "HSE06 single point with band energies (12 atoms, 36 k-points, bands at 2 k-points, spin-polarised): 78 s on 16 vCPUs (Intel Xeon).", "Together these used 1.8 vCPU-hours."]}}